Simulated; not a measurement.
{"formula": "Ba4InGa", "space_group": "P4/mmm", "property": "magnetic moments under pressure", "method": {"name": "r²SCAN+rVV10, from cells of slightly less and more volume with the shape and atoms relaxed, at 0 K", "program": "dft", "known_error": "In our tests of r²SCAN on three strongly magnetic metals, the net moment's fall with pressure was within 12% of the measured one in two of them, but three times too small in YFe₂, and in 29 crystals whose d ln m/d ln V was 1 or more, another meta-GGA found no magnetic order in half, and typically differed by a factor of two in the rest."}, "notes": ["Its molecules, chains or layers are only weakly bound to one another, so the modulus, and any slope per GPa, is rough."], "caution": "Some of these results are doubtful; see the notes after them.", "structure": {"cell": {"a": 4.198, "c": 15.289}, "sites": [["Ba", "2g", 0, 0, 0.3808], ["Ba", "2h", 0.5, 0.5, 0.1329], ["In", "1a", 0, 0, 0], ["Ga", "1d", 0.5, 0.5, 0.5]], "relaxed_in": "r²SCAN+rVV10", "starting_structure": "a calculated one from the Alexandria database"}, "values": {"log_moment_slope_with_log_volume": 2.2, "hydrostatic_bulk_modulus_GPa": 14.6}, "ground_state": {"method": "r²SCAN+rVV10", "program": "dft", "energy_above_hull_meV_per_atom": 45, "magnetic_order": "antiferromagnetic"}, "notes_on_the_results": {"notes": ["With 2% less and more volume (steps of 0.02 in ln V), and the shape and atoms relaxed, in the same magnetic order, the pressure changes by +0.30 and −0.29 GPa, which is a bulk modulus of 14.6 GPa. Each 1% of volume changes a by 0.20% and c by 0.60%.", "The integral of the spin density's size, which is 0.17 μB per atom, changes by −4.48% when squeezed and by +4.31% when stretched, so d ln m/d ln V is 2.20.", "Its elastic constants didn't settle whether the structure is mechanically stable, and these results are for it with its symmetry kept.", "The remaining notes are on the crystal's structure and ground state.", "DFT often gives a metal weak moments that the real one lacks, so this one's may not be real."]}, "run_times": {"this_property": ["r²SCAN+rVV10 relaxation in a fixed cell, 5 runs (12 atoms, 196 k-points, spin-polarised): from 25 s (1 step) to 48 s (3 steps) on 16 vCPUs (AMD EPYC), summing to 2.8 min."]}}